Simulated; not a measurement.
{"series": "Cu(hfac)* → Cu(CF3C(O)CC(CF3)O)* + H* (hfac is hexafluoroacetylacetonate, C5HO2F6), on the clean faces of conductors", "what_changes": "the face", "about": "These values are gathered from the members' own records, and the series may have further members that aren't given here. A pair of members is compared in the methods that have both. The methods disagree on it if two put it in opposite orders, each by more than any stated margin, and it's otherwise too close to tell if one is within that margin. Signs are counted likewise. A percentage is null where the mean size is within the margin. Agreement between methods doesn't show that they're right.", "quantities": [{"quantity": "the reaction's energy, in eV", "methods_and_checks": ["Plane-wave PAW DFT. rev-vdW-DF2 made the structures and vibrations, from starts that learned potentials proposed, and r²SCAN+rVV10, optB88-vdW and RPBE are single points on those structures. optB88-vdW is close kin to rev-vdW-DF2, so their agreement shows little, and RPBE has no dispersion, so it binds large fragments too weakly. A star marks what is adsorbed. Each fragment is alone in its cell on a clean face, where a film that grows is crowded and rough. Energies are electronic, with no zero-point energy unless they say so. Against 9 binding energies of H, O and small molecules on Ru, Rh and Ir, derived from measurements, the mean absolute error was 0.33 eV (29% of the mean size) in rev-vdW-DF2, 0.49 (43%) in r²SCAN+rVV10, 0.33 (29%) in optB88-vdW and 0.29 (25%) in RPBE. In rev-vdW-DF2, all of them were too strong. RPBE's error is mostly that of NH₃ and two alkanes, which it binds too weakly or not at all. In rev-vdW-DF2, 7 differences between them of over 0.2 eV (0.61 on average) were 25% off, and 100% had the right sign. So rev-vdW-DF2 missed our pass mark (0.2 eV and 25%, with differences under 50% off and 85% right in sign). Trends between faces are barely tested. No measured case had a halogen, a precursor or a large ligand, or was on Mo or a compound. In all 26 whole reactions that were checked against tabulated enthalpies (of metal halides, carbonyls and RuO₄), all four methods put the way from the gaseous precursor to the film too far uphill, by a mean 1.6 to 1.9 eV a molecule (47% to 57% of the mean size). Their spread doesn't show this error, and how it's shared among the steps is unknown."], "members": [{"member": "Cu(111)", "rev-vdW-DF2": 0.83, "r²SCAN+rVV10": 0.53, "optB88-vdW": 0.89, "RPBE": 1.6}, {"member": "η₂-CuAl(001)", "rev-vdW-DF2": 1.02, "r²SCAN+rVV10": 1.26, "optB88-vdW": 0.96, "RPBE": 0.85}, {"member": "θ-CuAl₂(001)", "rev-vdW-DF2": 0.97, "r²SCAN+rVV10": 1.15, "optB88-vdW": 0.91, "RPBE": 0.81}, {"member": "θ-CuAl₂(101)", "rev-vdW-DF2": 0.55, "r²SCAN+rVV10": 0.45, "optB88-vdW": 0.59, "RPBE": 0.46}], "agreement": {"margin": 0.05, "all methods but RPBE": {"on_each_member's_sign": {"agree": 4, "disagree": 0}, "on_each_pair's_order": {"agree": 4, "disagree": 0, "too_close_to_tell": 2}}, "all methods": {"on_each_member's_sign": {"agree": 4, "disagree": 0}, "on_each_pair's_order": {"agree": 3, "disagree": 2, "too_close_to_tell": 1}}, "r²SCAN+rVV10 against rev-vdW-DF2": {"on_each_member's_sign": {"agree": 4, "disagree": 0}, "on_each_pair's_order": {"agree": 5, "disagree": 0, "too_close_to_tell": 1}, "mean_difference": 0.005, "mean_absolute_difference_as_percent_of_the_mean_size": 24.3, "mean_absolute_difference_in_changes_between_members_as_percent_of_their_mean_size": 122.6}, "optB88-vdW against rev-vdW-DF2": {"on_each_member's_sign": {"agree": 4, "disagree": 0}, "on_each_pair's_order": {"agree": 4, "disagree": 0, "too_close_to_tell": 2}, "mean_difference": -0.005, "mean_absolute_difference_as_percent_of_the_mean_size": 6.5, "mean_absolute_difference_in_changes_between_members_as_percent_of_their_mean_size": 29.7}, "RPBE against rev-vdW-DF2": {"on_each_member's_sign": {"agree": 4, "disagree": 0}, "on_each_pair's_order": {"agree": 3, "disagree": 2, "too_close_to_tell": 1}, "mean_difference": 0.0875, "mean_absolute_difference_as_percent_of_the_mean_size": 35.3, "mean_absolute_difference_in_changes_between_members_as_percent_of_their_mean_size": 186.5}}}, {"quantity": "the barrier, as the rise from the reactants to the highest of them, the top and the products, in eV", "methods_and_checks": ["Plane-wave PAW DFT. rev-vdW-DF2 made the structures and vibrations, from starts that learned potentials proposed, and r²SCAN+rVV10, optB88-vdW and RPBE are single points on those structures. optB88-vdW is close kin to rev-vdW-DF2, so their agreement shows little, and RPBE has no dispersion, so it binds large fragments too weakly. A star marks what is adsorbed. Each fragment is alone in its cell on a clean face, where a film that grows is crowded and rough. Energies are electronic, with no zero-point energy unless they say so. Against 15 barriers of small molecules on Ru, Rh, Ir and NiAl, derived from measurements (three are those of functionals that match molecular beams, one of them RPBE), the mean absolute error was 0.41 eV (46% of the mean size) in rev-vdW-DF2, 0.50 (55%) in r²SCAN+rVV10, 0.35 (39%) in optB88-vdW and 0.16 (18%) in RPBE. On average rev-vdW-DF2 put the 7 from the gas 0.56 eV (77%) too low, the 5 splittings on the surface 0.29 eV (31%) too low and the 3 recombinations 0.28 eV (22%) too high. In rev-vdW-DF2, 29 differences between them of over 0.2 eV (0.87 on average) were 58% off, and 86% had the right sign. So rev-vdW-DF2 missed our pass mark (0.2 eV and 25%, with differences under 50% off and 85% right in sign). RPBE met it. Trends between faces are barely tested. No measured case had a halogen, a precursor or a large ligand, or was on Mo or a silicide. In all 26 whole reactions that were checked against tabulated enthalpies (of metal halides, carbonyls and RuO₄), all four methods put the way from the gaseous precursor to the film too far uphill, by a mean 1.6 to 1.9 eV a molecule (47% to 57% of the mean size). Their spread doesn't show this error, and how it's shared among the steps is unknown."], "members": [{"member": "Cu(111)", "rev-vdW-DF2": 2.49, "r²SCAN+rVV10": 2.36, "optB88-vdW": 2.56, "RPBE": 3.33}, {"member": "η₂-CuAl(001)", "rev-vdW-DF2": 1.72, "r²SCAN+rVV10": 1.88, "optB88-vdW": 1.77, "RPBE": 1.45}, {"member": "θ-CuAl₂(001)", "rev-vdW-DF2": 2.15, "r²SCAN+rVV10": 2.27, "optB88-vdW": 2.18, "RPBE": 2.18}, {"member": "θ-CuAl₂(101)", "rev-vdW-DF2": 1.86, "r²SCAN+rVV10": 1.91, "optB88-vdW": 1.98, "RPBE": 1.88}], "agreement": {"margin": 0.05, "all methods but RPBE": {"on_each_member's_sign": {"agree": 4, "disagree": 0}, "on_each_pair's_order": {"agree": 5, "disagree": 0, "too_close_to_tell": 1}}, "all methods": {"on_each_member's_sign": {"agree": 4, "disagree": 0}, "on_each_pair's_order": {"agree": 5, "disagree": 0, "too_close_to_tell": 1}}, "r²SCAN+rVV10 against rev-vdW-DF2": {"on_each_member's_sign": {"agree": 4, "disagree": 0}, "on_each_pair's_order": {"agree": 5, "disagree": 0, "too_close_to_tell": 1}, "mean_difference": 0.05, "mean_absolute_difference_as_percent_of_the_mean_size": 5.6, "mean_absolute_difference_in_changes_between_members_as_percent_of_their_mean_size": 36.2}, "optB88-vdW against rev-vdW-DF2": {"on_each_member's_sign": {"agree": 4, "disagree": 0}, "on_each_pair's_order": {"agree": 6, "disagree": 0}, "mean_difference": 0.0675, "mean_absolute_difference_as_percent_of_the_mean_size": 3.3, "mean_absolute_difference_in_changes_between_members_as_percent_of_their_mean_size": 11.2}, "RPBE against rev-vdW-DF2": {"on_each_member's_sign": {"agree": 4, "disagree": 0}, "on_each_pair's_order": {"agree": 6, "disagree": 0}, "mean_difference": 0.155, "mean_absolute_difference_as_percent_of_the_mean_size": 14.1, "mean_absolute_difference_in_changes_between_members_as_percent_of_their_mean_size": 128.5}}}]}